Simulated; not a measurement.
{"formula": "Ti3V2W(PO4)6", "space_group": "R3", "property": "magnetic ground state among collinear orders", "method": {"name": "r²SCAN+U (U = 1.4 eV on Ti, 1 eV on V and 3 eV on W)", "program": "dft", "known_error": "On oxides and halides with a U in our tests, it told rightly whether a magnet has a net moment or is an antiferromagnet in 158 of 184, missed measured ordered moments by 0.3 μB on average, and gave an order to 10 of 11 that really have none. Its competing phases and elements may have used any of our builds. Put on one zero, their energies agreed within 0.13 meV per atom in nine of ten, but about one magnetic run in fifty ended in another state."}, "notes": ["The moments are spins alone, and a site's is that within a sphere whose radius is about 0.4 of its atom's shortest bond. That holds only a third to three quarters of a 4d or 5d ion's spin.", "A label such as Ti1 counts that element's sites, in the structure's order.", "The values with spin–orbit coupling rest on a further run, with no atom moved and the spins started along c. All the others leave it out.", "The gap in r²SCAN+U may be too narrow, but a U on Mo or W can also open a gap in a crystal that is really a metal.", "The magnetic orders were compared without spin–orbit coupling, which is strong on W, and can change which is lowest."], "caution": "Some of these results are doubtful; see the notes after them.", "structure": {"cell": {"a": 8.655, "c": 20.748}, "sites": [["Ti", "3a", 0, 0, 0], ["Ti", "3a", 0, 0, 0.2114], ["Ti", "3a", 0, 0, 0.5043], ["V", "3a", 0, 0, 0.3569], ["V", "3a", 0, 0, 0.8604], ["W", "3a", 0, 0, 0.7202], ["P", "9b", 0.0074, 0.7104, 0.1074], ["P", "9b", 0.0389, 0.3685, 0.2753], ["O", "9b", 0.0086, 0.1758, 0.2774], ["O", "9b", 0.0254, 0.8278, 0.1656], ["O", "9b", 0.0218, 0.8266, 0.7876], ["O", "9b", 0.1308, 0.4543, 0.3373], ["O", "9b", 0.1313, 0.6675, 0.7121], ["O", "9b", 0.1527, 0.4742, 0.2167], ["O", "9b", 0.1654, 0.4771, 0.5995], ["O", "9b", 0.1713, 0.6835, 0.1027]], "relaxed_in": "r²SCAN+U (U = 1.4 eV on Ti, 1 eV on V and 3 eV on W)", "starting_structure": "a calculated one from the Materials Project"}, "values": {"magnetic_order": "ferrimagnetic", "kind_of_order_is_decided_in_this_method": false, "net_moment_μB_per_formula_unit": 4.0, "magnetisation_T": 0.1, "site_moments_μB": {"Ti1": 0.68, "Ti2": 0.04, "Ti3": 0.05, "V1": 2.34, "V2": -2.28, "W": 1.44}, "with_spin_orbit": {"sizes_of_spin_moments_μB": {"Ti": {"from": 0.04, "to": 0.68}, "V": 2.31, "W": 1.42}, "net_spin_moment_μB_per_formula_unit": 3.96}, "without_it_on_the_same_k_points": {"sizes_of_spin_moments_μB": {"Ti": {"from": 0.04, "to": 0.68}, "V": 2.31, "W": 1.44}, "net_spin_moment_μB_per_formula_unit": 4.0}, "list_of_orders": [{"order": "spins opposed in all of the Ti1–V2 pairs at 2.95 Å, all of the Ti1–V1 pairs at 5.00 Å and none of the V1–W pairs at 5.02 Å", "energy_meV_per_magnetic_atom": -45}, {"order": "spins opposed in all of the Ti1–V2 pairs at 2.95 Å, 1/3 of the Ti1–V1 pairs at 5.00 Å and 1/3 of the V1–W pairs at 5.02 Å", "energy_meV_per_magnetic_atom": -45}, {"order": "spins opposed in all of the Ti1–V2 pairs at 2.95 Å, 2/3 of the Ti1–V1 pairs at 5.00 Å and 1/3 of the V1–W pairs at 5.02 Å", "energy_meV_per_magnetic_atom": -44}, {"order": "the ground state's order (spins opposed in all of the Ti1–V2 pairs at 2.95 Å, none of the Ti1–V1 pairs at 5.00 Å and none of the V1–W pairs at 5.02 Å)", "energy_meV_per_magnetic_atom": -44}, {"order": "parallel spins", "energy_meV_per_magnetic_atom": 0}]}, "ground_state": {"method": "r²SCAN+U", "program": "dft", "energy_above_hull_meV_per_atom": 27}, "notes_on_the_results": {"notes": ["By their coarse meshes of k-points, the list's energies can be several meV off.", "The lowest calculated mixture of competing phases rests on the fitted energy of W, with which that metal's compounds are usually off by 0.1 eV for each of its atoms, and seldom by over 0.3. Alloys and other metal-rich compounds of W are left out in r²SCAN+U, and one of them might lower the mixture.", "The magnetic order is undecided, since the lowest states are too close to rank with confidence. One of them has opposed spins and no net moment, and the values are for another. Spins are opposed in all of the Ti1–V2 pairs at 2.90 Å and in all of the V2–W pairs at 2.91 Å.", "No state is clearly lower than this one, of those found from 33 collinear starts. The list's distances and energies, per magnetic atom, are from rougher runs with fewer k-points, on the structure relaxed from parallel spins. With the two compared states relaxed and with the full k-points, this state lies 55 meV per magnetic atom below parallel spins. The order that is lowest in the list has no final run to set against this one, so the pattern of the opposed spins is in doubt. The list leaves out further states, from −44 up. The atoms that count as magnetic here are 1/3 of the Ti, all of the V and all of the W.", "The electrons with a U may settle in several states, and this is the lowest that a search found in this cell."]}}